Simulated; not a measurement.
{"formula": "Pa3IBr7", "space_group": "P3m1", "property": "effective masses", "method": {"name": "r²SCAN+rVV10 without spin–orbit coupling or phonons, as the bare bands' conductivity masses, averaged over each edge's carriers at 300 K", "program": "The DFT code and BoltzTraP2 26.3.1"}, "notes": ["A carrier's mass is the harmonic mean over directions.", "The distance to the next band is the least at one k-point, among the states within 0.1 eV of the edge.", "A density-of-states mass is that of one band with both spins which would hold as many carriers.", "The moments are held in their order, which a real crystal may have lost at 300 K. Another order, even of nearly the same energy, can halve or double a heavy mass.", "Values are capped at 50 mₑ. A heavier mass is only rough, and the interpolation's noise can make it far too light.", "In reality an actinide's 5f bands are much changed by spin–orbit coupling and by correlation, which are left out, so the figures for any edge that is made of them are only a rough guide.", "The remaining notes are on the crystal's structure and ground state.", "Few compounds of Pa have been made, so a missing competing phase is likelier than usual.", "A partly filled 5f shell has several states in r²SCAN, and a calculation can end in one that is up to 0.1 eV per atom above the lowest, with another gap and another ranking of the magnetic orders.", "r²SCAN puts the filled 5f levels of protactinium too high and the empty ones too low, so the real gap may be much wider than r²SCAN's, as it was by 1.5 to 2 eV in our tests of three dioxides.", "With spin–orbit coupling a gap in r²SCAN+rVV10 is usually too narrow, so it needn't be nearer the real one than the gap without.", "r²SCAN+rVV10 can choose the wrong magnetic order, or give one to a crystal that really has none."], "caution": "Some of these results are doubtful; see the notes after them.", "values": {"electron_mass_mₑ": 34, "electron_masses_by_direction_mₑ": {"in the ab plane": 24, "along c": "over 50"}, "electron_density_of_states_mass_mₑ": 15, "effective_density_of_conduction_states_at_300_K_per_cm3": 1.4e+21, "conduction_bottom_at": "L", "distance_to_the_next_conduction_band_of_its_spin_eV": 0.0, "distance_to_the_conduction_bottom_of_the_other_spin_eV": 0.1, "hole_mass_mₑ": 2.9, "hole_masses_by_direction_mₑ": {"in the ab plane": 2.0, "along c": 14}, "hole_density_of_states_mass_mₑ": 3.0, "effective_density_of_valence_states_at_300_K_per_cm3": 1.3e+20, "valence_top_at": "K", "distance_to_the_next_valence_band_of_its_spin_eV": 2.83, "distance_to_the_valence_top_of_the_other_spin_eV": 0.13}, "structure": {"cell": {"a": 7.594, "c": 7.019}, "sites": [["Pa", "3d", 0.1724, 0.8276, 0], ["I", "1a", 0, 0, 0.3118], ["Br", "1b", "1/3", "2/3", 0.7012], ["Br", "3d", 0.5079, 0.4921, 0.2588], ["Br", "3d", 0.8247, 0.1753, 0.7485]], "relaxed_in": "r²SCAN+rVV10", "starting_structure": "a calculated one from the Alexandria database"}, "ground_state": {"method": "r²SCAN+rVV10", "program": "dft", "energy_above_hull_meV_per_atom": 76, "magnetic_order": "ferromagnetic", "kind_of_order_is_decided_in_this_method": false}, "notes_on_the_results": {"notes": ["Electrons, whose edge lies at L: 24.0 mₑ in the ab plane and 270 along c, with a harmonic mean of 34.5. Their density-of-states mass, that of one band with both spins which would hold as many carriers as all their valleys do, is 14.8 mₑ. At the edge's own wavevector, the next band of its spin lies 0.12 eV higher. Among the states within 0.1 eV of the edge, that vertical distance falls to zero. The other spin's edge lies about 0.10 eV higher.", "HSE06 puts the conduction bottom at A, so the electrons' masses may differ from these.", "The remaining notes are on the crystal's structure and ground state.", "The ground state's moments on protactinium are the spins alone, without the orbital moments that spin–orbit coupling brings. The real moments on protactinium, and their order, may be quite different, or they may vanish.", "The magnetic order is undecided, since the lowest states are too close to rank with confidence."], "on_the_method": {"known_error": "We have no test on magnets or on bands as narrow as its electrons', whose masses depend strongly on the functional, and whose real carriers often hop as small polarons."}}, "run_times": {"this_property": ["r²SCAN+rVV10 single point with band energies, 5 runs (11 atoms, 150 k-points, spin-polarised): from 22 s (bands at 27 k-points) to 75 s (bands at 320 k-points) on 16 vCPUs (Intel Xeon), summing to 4.3 min.", "BoltzTraP2, band interpolation and Boltzmann transport (11 atoms, 18 bands, 337 irreducible k-points): 5 s on 4 vCPUs (AMD EPYC).", "Together these used 70 vCPU-minutes."]}}